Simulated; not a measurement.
{"formula": "Fe2PaWO8", "space_group": "I-4m2", "property": "Bader charges", "method": {"name": "r²SCAN+U (U = 2.5 eV on Fe and 3 eV on W), with Bader's analysis of the density", "program": "our DFT code", "known_error": "In our tests on over 100 crystals, our DFT code's and VASP's mean charges of an element differed by 0.01 e in the median, and by about 0.3 e at most, in perchlorates, where our DFT code's match a calculation with all the electrons."}, "notes": ["Sites are numbered by element in the order of the structure's list, and are given only where an element's atoms differ by 0.05 e or more.", "A Bader charge is not an oxidation state: in a salt it's usually smaller, and in an alloy it also counts how the atoms share the space.", "Our own script averages the atoms' charges, and gives any maximum of the density on a bond between two like atoms of a non-metal or metalloid to those atoms.", "The values leave out spin–orbit coupling.", "The remaining notes are on the crystal's structure and ground state.", "Few compounds of Pa have been made, so a missing competing phase is likelier than usual.", "In our tests on oxides, the gap in r²SCAN with a U missed measured ones by 0.5 eV on average, and was about as often too wide as too narrow.", "r²SCAN+U can choose the wrong magnetic order, or give one to a crystal that really has none."], "caution": "The crystal's structure or ground state is in some doubt; see the notes after the results.", "values": {"mean_charges_e": {"Fe": 1.64, "Pa": 3.01, "W": 3.24, "O": -1.19}, "charges_of_unlike_sites_e": {"Fe1": 1.85, "Fe2": 1.43}, "mean_basin_volumes_Å3": {"Fe": 11.1, "Pa": 15.1, "W": 8.3, "O": 12.6}}, "structure": {"cell": {"a": 6.565, "c": 6.779}, "sites": [["Fe", "2a", 0, 0, 0], ["Fe", "2c", 0, 0.5, 0.25], ["Pa", "2b", 0, 0, 0.5], ["W", "2d", 0, 0.5, 0.75], ["O", "8i", 0.2072, 0, 0.1872], ["O", "8i", 0.3237, 0, 0.5149]], "relaxed_in": "r²SCAN+U (U = 2.5 eV on Fe and 3 eV on W)", "starting_structure": "a calculated one from the Alexandria database"}, "ground_state": {"method": "r²SCAN+U", "program": "our DFT code", "energy_above_hull_meV_per_atom": 217, "magnetic_order": "antiferromagnetic"}, "notes_on_the_results": {"notes": ["The remaining notes are on the crystal's structure and ground state.", "In rougher runs, whose k-points may differ, another magnetic order lies only 2.7 meV per Fe above the one that is given, and has a gap in r²SCAN+U that is about 0.3 eV narrower."]}, "run_times": {"this_property": ["Our DFT code, r²SCAN+U single point with Bader charges (24 atoms, 128 k-points, spin-polarised): 2.1 min on 16 vCPUs (Intel Xeon)."]}}